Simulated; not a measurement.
{"formula": "CrMn2Fe6", "space_group": "C2/m", "property": "plasma frequency and Fermi velocity", "method": {"name": "r²SCAN", "program": "The DFT code and BoltzTraP2 26.3.1", "known_error": "In our tests on 28 metals, its plasma frequencies missed the measured ones by 13% in the median and were mostly too high, most of all in the magnets Fe and FeSn, at 1.7 and 2.6 times the measured."}, "notes": ["BoltzTraP2 interpolated the bands from 4016 irreducible k-points. The sums over the Fermi surface are at 300 K, without spin–orbit coupling. The plasma frequency is Drude's, unscreened. All electrons are taken to have one mean free path λ, which isn't calculated. Correlations that make electrons heavier are left out.", "These are the figures of the magnetic order that is given, and can change much with that order.", "The remaining notes are on the crystal's structure and ground state.", "r²SCAN puts the magnetic metals Cr, Fe and Co too low in energy beside many of their compounds, so one that has been made can seem unstable, most of all where that element is among its competing phases.", "r²SCAN can give a metal moments that are too large, or that the real one lacks, and can choose the wrong order."], "values": {"plasma_frequency_eV": 3.84, "rms_fermi_velocity_1e5_m_per_s": 3.69, "resistivity_times_mean_free_path_1e-16_ohm_m2": 14.4, "lowest_plasma_frequency_eV": 3.38, "highest_plasma_frequency_eV": 4.05, "resistivity_times_mean_free_path_along_best_axis_1e-16_ohm_m2": 11.9, "resistivity_times_mean_free_path_along_worst_axis_1e-16_ohm_m2": 18.5, "spin_polarisation_of_current_percent": 53}, "structure": {"cell": {"a": 12.015, "b": 4.157, "c": 4.795, "beta": 112.25}, "sites": [["Cr", "2a", 0, 0, 0], ["Mn", "4i", 0.1154, 0, 0.5569], ["Fe", "4i", 0.2301, 0, 0.1296], ["Fe", "4i", 0.3346, 0, 0.6734], ["Fe", "4i", 0.4474, 0, 0.2289]], "relaxed_in": "r²SCAN", "starting_structure": "a calculated one from the Alexandria database"}, "ground_state": {"method": "r²SCAN", "program": "dft", "energy_above_hull_meV_per_atom": 76, "magnetic_order": "ferrimagnetic"}, "notes_on_the_results": {"notes": ["The plasma frequency is 4.05 eV along c, 4.04 along b and 3.38 normal to the bc plane, with a root mean square of 3.84.", "The resistivity times λ is 11.9 × 10⁻¹⁶ Ω m² along b, 14.3 at 8° from the normal to the ab plane and 18.5 at 8° from a, with a harmonic mean of 14.4.", "The mean plasma frequency is 3.35 eV for the majority spin and 1.87 eV for the minority spin, which add in squares. In these sums the two spins have 0.18 and 0.33 states per eV and atom, with root-mean-square velocities of 5.42 and 2.24 × 10⁵ m/s. With one relaxation time, the current's spin polarisation is 53%, in favour of the majority spin."]}, "run_times": {"this_property": ["r²SCAN single point with band energies, 20 runs (9 atoms, 880 k-points, spin-polarised): from 22 s (bands at 402 k-points) to 36 s (bands at 320 k-points) on 16 vCPUs (AMD EPYC), summing to 9.8 min.", "BoltzTraP2, band interpolation and Boltzmann transport, 3 runs (9 atoms): from 8 s (12 bands, 216 irreducible k-points) to 18 s (13 bands, 1,403 irreducible k-points) on 4 vCPUs (AMD EPYC), summing to 35 s.", "BoltzTraP2, band interpolation and Boltzmann transport (9 atoms, 14 bands, 4,016 irreducible k-points): 58 s on 32 vCPUs (AMD EPYC).", "Together these used 3.2 vCPU-hours."]}}